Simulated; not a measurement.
{"material": "amorphous W₃₀Ni₂₅P₂₅Ta₂₀", "nominal_atomic_percent": {"Ni": 25.0, "P": 25.0, "Ta": 20.0, "W": 30.0}, "how_its_cells_were_made": "The learned potential PET-MAD-S 1.6 cooled 6 melts of about 99 atoms (starting temperature 2600 to 2900 K) at 29 to 32 K/ps, with its pressure corrected to DFT's, to 45% of their starting temperature, and then to 300 K in a few ps. VASP, in r²SCAN at one k-point, without spin, then relaxed each glass's atoms and volume at 0 K. So fast a quench leaves more disorder than a real glass has, and the composition may really crystallise or unmix.", "cell": "Number 1 of 6. One cell's values scatter about the glass's.", "atoms_in_the_cell": {"Ni": 24, "P": 24, "Ta": 20, "W": 29}, "structure": {"method": "A learned potential's quench, relaxed in r²SCAN by VASP.", "cubic_cell_side_angstrom": 11.141, "positions_angstrom": {"Ni": [[6.68, 10.18, 0.32], [4.96, 2.94, 0.98], [8.39, 8.38, 1.04], [1.79, 9.7, 4.53], [8.7, 0.86, 10.9], [7.28, 2.17, 6.12], [1.28, 8.37, 9.72], [4.04, 3.72, 6.27], [3.07, 5.09, 4.19], [10.43, 2.77, 4.96], [8.01, 6.43, 10.51], [1.88, 2.8, 4.28], [3.2, 4.48, 0.45], [1.62, 6.17, 10.95], [4.04, 9.16, 0.48], [10.19, 1.91, 1.29], [1.92, 5.93, 2.21], [3.07, 1.53, 6.33], [7.77, 4.83, 8.8], [5.43, 9.39, 9.59], [8.87, 3.47, 2.75], [6.38, 0.78, 4.46], [6.52, 3.28, 3.75], [9.16, 11.13, 8.84]], "P": [[10.51, 2.53, 7.3], [6.51, 7.43, 2.63], [3.59, 6.67, 0.77], [5.2, 1.59, 6.25], [8.38, 1.93, 4.22], [3.13, 9.26, 8.89], [9.97, 6.96, 5.66], [9.76, 5.24, 9.58], [3.32, 8.23, 5.28], [1.43, 3.82, 10.27], [2.49, 0.67, 4.39], [3.83, 4.5, 8.47], [10.94, 6.73, 2.13], [0.06, 3.07, 2.86], [0.4, 0.12, 1.17], [3.29, 3.64, 2.55], [5.25, 4.88, 4.85], [1.23, 4.67, 5.47], [7.6, 4.13, 6.8], [8.62, 10.5, 1.27], [6.86, 3.87, 1.58], [6.4, 7.28, 9.01], [8.8, 9.61, 7.4], [1.95, 1.08, 8.33]], "Ta": [[3.85, 6.95, 9.43], [0.22, 10.31, 8.17], [5.7, 5.68, 7.23], [2.1, 10.83, 10.52], [5.86, 9.93, 2.69], [5.72, 4.88, 10.42], [7.16, 1.38, 1.85], [1.89, 2.13, 1.25], [2.99, 6.1, 6.58], [3.72, 8.02, 2.89], [10.54, 9.39, 5.43], [0.99, 5.94, 8.65], [1.08, 7.25, 4.29], [8.35, 5.87, 1.8], [5.14, 5.39, 2.4], [3.58, 2.38, 9.9], [11.01, 1.71, 9.96], [9.93, 4.9, 6.99], [4.46, 10.45, 5.19], [10.82, 4.48, 0.78]], "W": [[6.38, 1.25, 10.06], [2.69, 10.62, 2.24], [4.26, 0.2, 8.25], [10.28, 7.74, 8.11], [1.58, 3.43, 7.68], [1.76, 8.3, 7.12], [4.55, 0.44, 0.58], [8.48, 3.47, 10.98], [5.81, 2.97, 8.2], [4.84, 8.69, 7.19], [0.17, 0.62, 3.55], [8.51, 7.86, 3.87], [1.57, 8.36, 1.1], [8.04, 8.95, 9.66], [10.69, 9.28, 2.47], [9.3, 0.61, 6.17], [10.43, 9.84, 10.76], [8.47, 2.3, 8.54], [0.73, 0.85, 6.1], [10.38, 7.25, 10.93], [7.2, 9.57, 5.53], [6.73, 0.01, 7.68], [5.68, 7.42, 4.87], [4.4, 1.41, 3.05], [7.75, 5.39, 4.79], [10.41, 5.23, 3.96], [8.69, 10.74, 3.63], [7.8, 7.38, 6.85], [5.93, 7.54, 0.34]]}}, "density": {"method": "The volume that VASP's r²SCAN gave after the learned potential's quench.", "known_error": "Against 31 measured amorphous metals it was 3% high on average, and its root-mean-square error in a change was 9%.", "g_per_cm3": 13.3}, "resistivity": {"method": "Calculated by the Kubo–Greenwood formula, in r²SCAN without spin, by our plane-wave PAW DFT code, at 500 eV on a shifted 3×3×3 mesh. The formula's delta function is broadened to a half-width of 0.1 eV at 1/e of its height. The conductivity is averaged over the axes. The structure is VASP's relaxed one, with no thermal motion, so the temperature enters only by the Fermi function. Spin–orbit coupling, localisation beyond the cell, and a real sample's impurities, voids and surfaces are left out.", "known_error": "It narrowly missed our bar on 93 measured amorphous metals with under 40% of Mn, Fe and Co. It was about 10% low on average, and the root-mean-square error of the logarithm was 26% (32% among films), against 53% for one constant. By a split made afterwards, the 71 that are based on transition metals give 21% against 28%, with 83% of clearly different pairs in the right order, where our bar is 85%. All ten that measure over 300 µΩ cm came out at 0.4 to 0.7 of that. Only one of the 93 held nitrogen, and none was a boride or phosphide of an early transition metal.", "at_300_k_microohm_cm": 210.0, "at_other_broadenings_microohm_cm": {"0.05 eV": 209.0, "0.2 eV": 200.0, "0.4 eV": 185.0}, "notes_on_the_results": {"cautions": ["The ten checked alloys that were calculated at over 200 µΩ cm came out at 0.5 to 1.4 of their measured values, and mostly too low."]}}, "density_of_states": {"method": "Our sums over the same levels, in r²SCAN without spin, by our plane-wave PAW DFT code, each broadened by exp(−x²/s²) with s = 0.15 eV, and counting both spins.", "known_error": "It wasn't checked against measurements. A measured Sommerfeld coefficient is larger than the bare one, by the electrons' coupling to vibrations and spins.", "at_the_fermi_level_per_ev_and_atom": 0.52}, "run_times": ["r²SCAN ground state and Kubo–Greenwood sums in our DFT code (97 atoms): 217 s on 16 vCPUs (AMD EPYC)."]}